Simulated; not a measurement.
{"formula": "Rb3Sc3PaTe8", "space_group": "R-3m", "property": "effective masses", "method": {"name": "r²SCAN+rVV10 without spin–orbit coupling or phonons, as the bare bands' conductivity masses, averaged over each edge's carriers at 300 K", "program": "The DFT code and BoltzTraP2 26.3.1", "known_error": "We have no test on magnets or on bands as narrow as its holes', whose masses depend strongly on the functional, and whose real carriers often hop as small polarons."}, "notes": ["A carrier's mass is the harmonic mean over directions.", "The distance to the next band is the least at one k-point, among the states within 0.1 eV of the edge.", "A density-of-states mass is that of one band with both spins which would hold as many carriers.", "The moments are held in their order, which a real crystal may have lost at 300 K. Another order, even of nearly the same energy, can halve or double a heavy mass.", "Values are capped at 50 mₑ. A heavier mass is only rough, and the interpolation's noise can make it far too light.", "In reality an actinide's 5f bands are much changed by spin–orbit coupling and by correlation, which are left out, so the figures for any edge that is made of them are only a rough guide.", "Coordinates of k are in the reciprocal axes of the conventional cell.", "The remaining notes are on the crystal's structure and ground state.", "Few compounds of Pa have been made, so a missing competing phase is likelier than usual.", "A partly filled 5f shell has several states in r²SCAN, and a calculation can end in one that is up to 0.1 eV per atom above the lowest, with another gap and another ranking of the magnetic orders.", "The ground state's two gaps alone don't show whether spin–orbit coupling has inverted the bands.", "With spin–orbit coupling a gap in r²SCAN+rVV10 is usually too narrow, unless the bands are inverted, so it needn't be nearer the real one than the gap without.", "r²SCAN+rVV10 can choose the wrong magnetic order, or give one to a crystal that really has none."], "caution": "Some of these results are doubtful; see the notes after them.", "structure": {"cell": {"a": 8.587, "c": 25.493}, "sites": [["Rb", "9d", 0.5, 0, 0.5], ["Sc", "9e", 0.5, 0, 0], ["Pa", "3a", 0, 0, 0], ["Te", "6c", 0, 0, 0.2699], ["Te", "18h", 0.159, 0.841, 0.6007]], "relaxed_in": "r²SCAN+rVV10", "starting_structure": "a calculated one from the Alexandria database"}, "values": {"electron_mass_mₑ": 1.1, "electron_masses_by_direction_mₑ": {"in the ab plane": 0.99, "along c": 1.2}, "electron_density_of_states_mass_mₑ": 0.66, "effective_density_of_conduction_states_at_300_K_per_cm3": 1.3e+19, "conduction_bottom_at": "Γ", "distance_to_the_next_conduction_band_of_its_spin_eV": 0.03, "distance_to_the_conduction_bottom_of_the_other_spin_eV": 0.06, "hole_mass_mₑ": "over 50", "hole_masses_by_direction_mₑ": {"in the ab plane": "over 50", "along c": "over 50"}, "hole_density_of_states_mass_mₑ": 14, "effective_density_of_valence_states_at_300_K_per_cm3": 1.3e+21, "valence_top_at": "near k = (0.33, 0.33, 0)", "distance_to_the_next_valence_band_of_its_spin_eV": 0.8, "distance_to_the_valence_top_of_the_other_spin_eV": 0.7}, "ground_state": {"method": "r²SCAN+rVV10", "program": "dft", "energy_above_hull_meV_per_atom": 2, "magnetic_order": "ferromagnetic", "kind_of_order_is_decided_in_this_method": false}, "notes_on_the_results": {"notes": ["The valence band comes within 0.02 eV of its top at Γ too.", "Holes, whose edge lies at a point near k = (0.33, 0.33, 0): 100 mₑ in the ab plane and 2700 along c, with a harmonic mean of 150. Their band comes within 0.02 eV of that edge at Γ, where the gap counts as direct. Their density-of-states mass, that of one band with both spins which would hold as many carriers as all their valleys do, is 13.9 mₑ. At the edge's own wavevector, the next band of its spin lies 1.31 eV lower. Among the states within 0.1 eV of the edge, that vertical distance falls to about 0.80 eV. The other spin's edge lies about 0.70 eV lower.", "HSE06 puts the valence top at Γ, so the holes' masses may differ from these.", "The gap of these bands, 0.49 eV, is well under HSE06's, 1.57, so their edges may be other states than the real ones, or have other shapes.", "The remaining notes are on the crystal's structure and ground state.", "The ground state's moments on protactinium are the spins alone, without the orbital moments that spin–orbit coupling brings. The real moments on protactinium, and their order, may be quite different, or they may vanish.", "The magnetic order is undecided, since the lowest states are too close to rank with confidence.", "In r²SCAN+rVV10, a gap as narrow as this crystal's is often half the real one, or less."]}, "run_times": {"this_property": ["r²SCAN+rVV10 single point with band energies, 6 runs (15 atoms, 98 k-points, spin-polarised): from 49 s (bands at 1 k-point) to 6.5 min (bands at 320 k-points) on 16 vCPUs, summing to 17 min.", "BoltzTraP2, band interpolation and Boltzmann transport (15 atoms, 8 bands, 239 irreducible k-points): 5 s on 4 vCPUs (AMD EPYC).", "Together these used 4.6 vCPU-hours."]}}